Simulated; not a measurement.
{"step": "N–H → bare N + H on a nearby anion", "site": "a dangling bond on N, backed by two Si", "place": "1.8 Å into the amorphous Si₃N₄ from interface 2, the N face, (000-1), of GaN under Si₃N₄", "stack": "Si₃N₄ on the polar faces of GaN", "series": ["the step X–H → bare X + H on a nearby anion (X is the site's own atom), at the dangling bonds in a stack of Si₃N₄ on the polar faces of GaN"], "model": "The clean cell has 292 atoms and is 11.5 × 11.5 Å in the plane. It repeats 12 Å of GaN and 11 Å of amorphous Si₃N₄, with no vacuum. In the plane the GaN has r²SCAN's lattice constant (a = 3.184 Å). The film is one small network of about 3.0 g/cm³, which stands in for the glass. 10% of its atoms are H, which its band edges and permittivity leave out. Interface 1 has 13 Ga–N bonds to the film. Interface 2 has seven N–Si bonds to the film, with three threefold N atoms left unbonded to it. Both faces' bonding was chosen by counting electrons, to fill every bond and to offset the crystal's polarisation. In r²SCAN the highest filled level, which lies mostly on N in the film, is 0.4 eV over the channel's valence edge. The cell has one twofold N atom, five fourfold N atoms and one fivefold Si atom. The cell is one of 48 networks that were annealed by switching bonds under a model of springs, with 21 H atoms on chosen sorts of site. The learned potential PET-MAD relaxed the lowest, and r²SCAN chose among eight for a low energy, a clean gap, a small field in the channel and a usual density. The cell was aged until 47 anneals and pushes with PET-MAD proposed nothing that r²SCAN put 0.01 eV lower. r²SCAN then relaxed its atoms and its period. A real interface has many local structures, and this is only one.", "method": "Plane-wave PAW DFT in our DFT code, with waves that fade out about a cutoff of 510 eV and end at 561, the one k-point (¼, ¼, ¼) and 0.01 eV of Gaussian smearing. A model of springs sketched routes for this step, with its possible partners and the sides from which they meet. A learned potential followed those, and proposed 4 routes. The meta-GGA r²SCAN took a single point at each one's top, and relaxed the ends of the lowest 3, with all atoms free in a fixed lattice. It ran a climbing-image nudged elastic band of five inner images on 2 of them, and the one with about the lowest top is given, with a preference for the named bonds and for low ends. The screened hybrid HSE06 then relaxed that route's ends and band again. The values in the double range-separated hybrid HISS are single points on HSE06's structures. The values in the GGA RPBE are single points on r²SCAN's structures. The periodic images of each stage's fitted dipole are removed by this study's own model of layered dielectrics. Every functional's start, top and end were solved with a search for lower electronic states. This is one step at one site of one model, and another mechanism can be lower. The energies have no vibrations, tunnelling or temperature.", "known_errors": "Against 10 measured activation energies of H₂'s reaction with dangling bonds and of the H's loss, with zero-point terms, HSE06 was 0.35 eV off on average (16% of their size). That missed our marks, but beat predicting no change between like cases. The others' mean misses were: HISS 0.36 eV (17%), r²SCAN 0.39 eV (18%). At the Si and Ge of a channel, its barriers counted from H₂ in the gas were on average 0.33 eV too low (21%), and its energies to free an H atom 0.48 eV too high (18%). Some of the measured barriers count from H₂ dissolved in the oxide, which could move that first error by 0.1 eV (6%) either way. Those are all in Si, SiGe, SiC or SiO₂, and no other material's, passivant's or step's energy was checked. In 162 cases drawn at random, a wider search from another seed found a top over 0.1 eV lower in r²SCAN for 11, by up to 1.05 eV (65% of its barrier). In 124 cases, VASP's r²SCAN barrier on the same structures differed by 0.01 eV on average (0.9%).", "conventions": "The reaction energy is the end's less the start's. Each is this route's own local minimum, with the reactants or the products side by side, and their lowest form can lie well under it. Atoms keep their numbers in the clean stack, but for added ones and the site's own H, which follow those, and z runs across the layers. Each near atom is given in one periodic image, so a bond may cross the cell's edge. An IAO charge is an atom's charge in our DFT code's intrinsic atomic orbitals.", "bonds_in_HSE06": {"broken": ["N183–H293"], "formed": ["N7–H293"]}, "barrier_eV": {"HSE06": 1.26, "HISS": 1.49, "r²SCAN": 1.18, "RPBE": 0.99}, "reverse_barrier_eV": {"HSE06": 1.17, "HISS": 1.39, "r²SCAN": 1.1, "RPBE": 0.89}, "reaction_energy_eV": {"HSE06": 0.09, "HISS": 0.1, "r²SCAN": 0.08, "RPBE": 0.09}, "agreement_of_the_functionals": {"spread_of_the_barrier": "0.50 eV, or 40% of HSE06's barrier", "all_give_the_reaction_energy_one_sign": true}, "paths": {"HSE06": {"distance_along_it_angstrom": [0.0, 0.53, 0.99, 1.5, 2.03, 2.64, 3.19], "uncorrected_energy_eV": [0.0, 0.05, 0.3, 1.26, 0.51, 0.15, 0.1], "lengths_angstrom": {"N7–H293": [2.59, 2.39, 2.01, 1.38, 1.05, 1.02, 1.02], "N183–H293": [1.02, 1.03, 1.05, 1.48, 2.14, 2.7, 2.85]}}, "r²SCAN": {"distance_along_it_angstrom": [0.0, 0.52, 0.95, 1.46, 2.0, 2.52, 3.12], "uncorrected_energy_eV": [0.0, 0.04, 0.28, 1.18, 0.47, 0.15, 0.09], "lengths_angstrom": {"N7–H293": [2.56, 2.37, 2.02, 1.38, 1.05, 1.03, 1.03], "N183–H293": [1.03, 1.03, 1.06, 1.49, 2.15, 2.65, 2.84]}}}, "hydrogen's_vibrations_in_r²SCAN": {"moving_atoms_with_all_others_held": ["H293"], "harmonic_modes_per_cm": {"start": [446, 1242, 3233], "top": ["1576i", 1251, 1425], "end": [917, 1005, 3262]}, "zero_point_energy_to_add_eV": {"barrier": {"H": -0.139, "D": -0.098}, "reverse_barrier": {"H": -0.156, "D": -0.11}, "reaction_energy": {"H": 0.016, "D": 0.012}}}, "rates": {"about": "Estimates as (kT/h) exp(−barrier/kT), with any zero-point term above, and with no entropy or tunnelling. They are for atoms that already lie as at that end, so the supply of a reactant isn't in them. A barrier under 0.15 eV has none, nor has a path with no top between its ends, or an end that is held or that lies over a dip. The isotope ratio is from the harmonic partition functions of the modes above. An error of 0.1 eV is a factor of 18 at 125 °C, and of 6 at 400 °C.", "forward at 125 °C": {"log10_per_second": {"HSE06": -1.3, "HISS": -4.2, "r²SCAN": -0.3, "RPBE": 2.1}, "spread_in_decades": 6.3, "rate_over_that_with_D_for_every_moving_H": 3.8}, "forward at 400 °C": {"log10_per_second": {"HSE06": 4.8, "HISS": 3.0, "r²SCAN": 5.4, "RPBE": 6.8}, "spread_in_decades": 3.8, "rate_over_that_with_D_for_every_moving_H": 2.4}, "reverse at 125 °C": {"log10_per_second": {"HSE06": 0.1, "HISS": -2.7, "r²SCAN": 1.0, "RPBE": 3.6}, "spread_in_decades": 6.3, "rate_over_that_with_D_for_every_moving_H": 4.0}, "reverse at 400 °C": {"log10_per_second": {"HSE06": 5.6, "HISS": 3.9, "r²SCAN": 6.1, "RPBE": 7.7}, "spread_in_decades": 3.8, "rate_over_that_with_D_for_every_moving_H": 2.4}}, "electrons_in_HSE06": {"gap of GaN, eV": 3.21, "start": {"iao_charges": {"H293": 0.32, "N183": -1.0, "N7": -0.92}, "localised orbitals over the valence edge of GaN": [{"eV": 0.13, "spin": "both", "filling": 1.0, "largest_shares": {"N7": 0.34, "N279": 0.07, "N245": 0.06}}]}, "top": {"iao_charges": {"H293": 0.3, "N183": -1.04, "N7": -0.85}, "localised orbitals over the valence edge of GaN": [{"eV": -0.09, "spin": "both", "filling": 1.0, "largest_shares": {"N183": 0.21, "N173": 0.06, "N244": 0.05, "N251": 0.05}}]}, "end": {"iao_charges": {"H293": 0.33, "N183": -1.14, "N7": -0.82}, "localised orbitals over the valence edge of GaN": [{"eV": 0.45, "spin": "both", "filling": 1.0, "largest_shares": {"N183": 0.45, "N282": 0.08}}, {"eV": 0.58, "spin": "both", "filling": 1.0, "largest_shares": {"N173": 0.27, "N183": 0.23, "N263": 0.09}}]}}, "ends_in_HSE06": {"start": [{"atom": "H293", "bonds_angstrom": {"N183": 1.025}}, {"atom": "N183", "bonds_angstrom": {"H293": 1.025, "Si221": 1.774, "Si204": 1.801}, "bond_angles_degrees": [103.9, 106.1, 146.5]}, {"atom": "N7", "bonds_angstrom": {"Ga19": 1.868, "Ga20": 1.873, "Ga25": 1.877}, "bond_angles_degrees": [107.8, 112.9, 114.3]}], "end": [{"atom": "H293", "bonds_angstrom": {"N7": 1.023}}, {"atom": "N183", "bonds_angstrom": {"Si221": 1.649, "Si204": 1.688}, "bond_angles_degrees": [158.8]}, {"atom": "N7", "bonds_angstrom": {"H293": 1.023, "Ga19": 1.949, "Ga20": 1.952, "Ga25": 1.977}, "bond_angles_degrees": [105.7, 106.5, 107.5, 109.8, 113.3, 113.7]}]}, "near_atoms_in_HSE06_angstrom": {"start": {"H293": [0.2, -0.25, -0.88], "N7": [-0.67, 0.67, 1.38], "N183": [1.0, -0.79, -1.21], "Ga25": [1.08, 1.21, 1.82], "Ga19": [-1.13, -1.02, 2.01], "Si221": [2.44, 0.19, -0.86], "Si204": [0.34, -2.45, -1.45], "N9": [2.5, -0.06, 1.01], "H161": [0.03, -2.46, 0.59], "N14": [0.2, -2.36, 1.58], "N263": [-1.4, -2.39, -0.97], "Ga20": [-1.97, 1.88, 1.97], "N249": [-3.29, -0.13, -0.89], "N248": [0.0, 3.23, -1.19], "N235": [-0.97, 1.41, -3.0], "N173": [1.27, -3.8, -1.04], "N237": [-0.29, -2.79, -3.05], "N8": [-1.53, 3.69, 1.33], "N40": [1.14, 1.21, 3.84], "N251": [3.62, -0.13, -2.23], "Ga52": [-0.65, 0.71, 4.52], "N35": [-2.01, 1.97, 3.93], "N282": [2.05, -1.87, -3.87]}, "top, those over 0.1 Å from the start": {"H293": [0.0, 0.0, 0.0], "N7": [-0.53, 0.54, 1.15], "N183": [0.87, -0.69, -0.97], "Ga19": [-1.08, -1.13, 1.94], "Si204": [0.28, -2.31, -1.4], "H161": [0.32, -2.69, 0.6], "N14": [0.27, -2.44, 1.58], "Ga20": [-1.91, 1.8, 1.86], "N35": [-1.95, 1.91, 3.84]}, "end, those over 0.1 Å from the start": {"H293": [-0.71, 0.6, 0.35], "N183": [1.15, -0.96, -1.14], "N173": [1.2, -3.89, -1.0]}}, "other_routes_in_r²SCAN": ["Its top lies 0.07 eV over the given one's."], "run_times": ["r²SCAN relaxation in our DFT code (292 atoms): 60 s on 16 vCPUs (AMD EPYC).", "r²SCAN single point with a search for lower states in our DFT code, 4 runs (292 atoms): 124 to 555 s each on 16 vCPUs (AMD EPYC, Intel Xeon).", "sketches of the reaction's routes from a model of springs: 4 s on 2 vCPUs (AMD EPYC).", "searches for saddles and their ends with a learned potential, and not DFT (292 atoms): 13 s on one shared H100.", "r²SCAN single point in our DFT code, 4 runs (292 atoms): 64 to 84 s each on 16 vCPUs (Intel Xeon, Intel Xeon 6975P-C).", "r²SCAN relaxation of a reaction's end in our DFT code, 6 runs (292 atoms): 85 to 271 s each on 16 vCPUs (AMD EPYC, Intel Xeon).", "r²SCAN elastic band in our DFT code, 2 runs (292 atoms): 699 to 821 s each on 16 vCPUs (AMD EPYC).", "HSE06 relaxation in our DFT code (292 atoms): 520 s on 16 vCPUs (AMD EPYC).", "HSE06 single point with a search for lower states in our DFT code (292 atoms): 599 s on 32 vCPUs (AMD EPYC).", "HSE06 relaxation of a reaction's end in our DFT code, 2 runs (292 atoms): 406 to 574 s each on 16 vCPUs (AMD EPYC, Intel Xeon).", "HSE06 elastic band in our DFT code (292 atoms): 2,658 s on 32 vCPUs (Intel Xeon).", "HSE06 single point with a search for lower states in our DFT code, 3 runs (292 atoms): 39 to 59 s each on one H100.", "HISS single point with a search for lower states in our DFT code, 3 runs (292 atoms): 53 to 79 s each on one H100.", "HISS single point with a search for lower states in our DFT code (292 atoms): 620 s on 32 vCPUs (AMD EPYC).", "RPBE single point with a search for lower states in our DFT code, 4 runs (292 atoms): 96 to 238 s each on 16 vCPUs (AMD EPYC, Intel Xeon).", "r²SCAN displacements of hydrogen in our DFT code, 3 runs (292 atoms): 188 to 427 s each on 16 vCPUs (AMD EPYC, Intel Xeon)."]}